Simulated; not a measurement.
{"formula": "HgFePuO6", "space_group": "P-31c", "property": "relaxed structure and formation energy", "method": {"name": "r²SCAN+U (U = 2.5 eV on Fe)", "program": "dft", "known_error": "On oxides and halides with a U in our tests, it missed measured formation enthalpies by 0.03 eV per atom and volumes by 1% on average."}, "notes": ["A learned potential took the relaxation's first steps, and DFT finished it. No distortion of lower symmetry was looked for, except any that an order of spins or orbitals brings, so the crystal may be unstable against one.", "The values with spin–orbit coupling rest on a further run, with no atom moved and the spins started along c. All the others leave it out. With Pa to Cm we haven't tested the coupling's effect on the formation energy against measurement, and it can differ much between functionals and between programs.", "The hull is built from a list of measured and predicted phases of these elements, in the same method. Most of those were relaxed by a learned potential and then loosely by DFT, which in a few left the potential's cell as it was.", "The energies of the metals with a U, and of O₂, F₂ and Cl₂, each have a shift that is fitted to measured formation enthalpies.", "The density takes Pu's mass number as 244.", "Our list of phases has no other structure of this formula, so none was compared.", "A partly filled 5f shell has several states in r²SCAN, and a calculation can end in one that is up to 0.1 eV per atom above the lowest, with another gap and another ranking of the magnetic orders.", "The moments on plutonium are the spins alone, without the orbital moment, which opposes the spin and is usually as large or larger. The real moments on plutonium, and their order, may be quite different, or they may vanish.", "Plutonium has no stable isotope, so this crystal is radioactive.", "r²SCAN+U can choose the wrong magnetic order, or give one to a crystal that really has none."], "values": {"formation_energy_eV_per_atom": -1.706, "energy_above_hull_meV_per_atom": 99, "band_gap_eV": 1.02, "gap_is_direct": false, "least_direct_gap_eV": 1.1, "density_g_per_cm3": 8.3, "volume_Å3_per_atom": 13.26, "magnetic_order": "ferromagnetic", "kind_of_order_is_decided_in_this_method": true, "net_moment_μB_per_formula_unit": 6.0, "formation_energy_with_spin_orbit_eV_per_atom": -1.773, "band_gap_with_spin_orbit_eV": 1.0, "dimensions_of_bonding": 3, "is_polar": false, "nearest_neighbours_Å": {"Pu–O": 2.0, "Fe–O": 2.02, "Hg–O": 2.36}, "neighbours": {"Hg": "6 O at 2.36 Å [HgO₆ octahedron]", "Fe": "6 O at 2.02 Å [FeO₆ octahedron, angles 80 to 95°]", "Pu": "6 O at 2.00 Å [PuO₆ octahedron, angles 81 to 94°]", "O": "1 Pu at 2.00 Å, 1 Fe at 2.02 Å and 1 Hg at 2.36 Å"}, "shortest_distances_of_other_pairs_Å": {"Fe–Pu": 3.08, "Hg–Fe": 3.92, "Hg–Pu": 3.92}, "lowest_mixture_of_other_formulas": [{"formula": "PuO2", "space_group": "Fm-3m", "share_of_atoms": 0.333, "formation_energy_eV_per_atom": -3.679, "structure_is_from": "the Materials Project"}, {"formula": "Fe2O3", "space_group": "R-3c", "share_of_atoms": 0.278, "formation_energy_eV_per_atom": -1.703, "structure_is_from": "the Materials Project"}, {"formula": "HgO", "space_group": "Pnma", "share_of_atoms": 0.222, "formation_energy_eV_per_atom": -0.477, "structure_is_from": "the Materials Project"}, {"formula": "O2", "share_of_atoms": 0.167}], "energy_above_that_mixture_meV_per_atom": 99}, "structure": {"cell": {"a": 5.329, "c": 9.707}, "sites": [["Hg", "2b", 0, 0, 0], ["Fe", "2c", "1/3", "2/3", 0.25], ["Pu", "2d", "2/3", "1/3", 0.25], ["O", "12i", 0.0027, 0.363, 0.6399]], "relaxed_in": "r²SCAN+U (U = 2.5 eV on Fe)", "before_relaxation": {"source": "a calculated one from the Alexandria database", "space_group": "P-31c", "cell": {"a": 5.381, "c": 9.907}, "sites": [["Hg", "2b", 0, 0, 0], ["Fe", "2c", "1/3", "2/3", 0.25], ["Pu", "2d", "2/3", "1/3", 0.25], ["O", "12i", 0.0029, 0.3637, 0.641]]}}, "notes_on_the_results": {"notes": ["Through its 6 O, Hg shares corners with 6 Fe and 6 Pu. Through its 6 O, Fe shares edges with 3 Pu, and corners with 6 Hg. Through its 6 O, Pu shares edges with 3 Fe, and corners with 6 Hg.", "The formation energy is relative to solid Hg, Fe's fitted energy, distorted δ-Pu (not its usual form, antiferromagnetic in r²SCAN, unlike the real metal) and O₂'s fitted energy.", "Occupations of the d shells' natural orbitals, out of 1 for each spin, with U = 2.5 eV on Fe: Fe, majority 1.00 × 2, 0.99, 0.98 × 2 and minority 0.26 × 2, 0.11 × 2, 0.08.", "The band gap is indirect, from a point near k = (0.46, −0.21, 0.27) to Γ. Both edges of the gap belong to the majority spin. The least direct gap within one spin lies at Γ. r²SCAN puts the filled 5f levels of plutonium too high and the empty ones too low, so the real gap may be much wider than r²SCAN's, as it was by 1.5 to 2 eV in our tests of three dioxides. Here k is in the reciprocal axes of the conventional cell."]}, "run_times": {"relaxation_and_ground_state": ["The learned potential PET-OMat, first guess at the structure, which DFT may not use (18 atoms): 13 s on 4 vCPUs (AMD EPYC).", "r²SCAN+U single point, 9 runs: from 12 s (18 atoms, 32 k-points, light settings) to 55 s (36 atoms, 16 k-points, spin-polarised, light settings) on 4 vCPUs, summing to 4.8 min.", "r²SCAN+U single point, 9 runs (spin-polarised): from 17 s (36 atoms, 16 k-points, light settings) to 35 s (36 atoms, 98 k-points) on 16 vCPUs, summing to 3.5 min.", "r²SCAN+U relaxation (18 atoms, 108 k-points, spin-polarised, 6 steps): 62 s on 16 vCPUs (AMD EPYC).", "r²SCAN+U single point with band energies, 2 runs (18 atoms, 196 k-points, spin-polarised): 15 s (bands at 15 k-points) and 32 s (bands at 53 k-points) on 16 vCPUs.", "r²SCAN+U single point with band energies (18 atoms, 32 k-points, bands at 13 k-points, spin-polarised): 21 s on 4 vCPUs (AMD EPYC).", "r²SCAN+U+SOC single point with band energies (18 atoms, 32 k-points, bands at 13 k-points): 56 s on 16 vCPUs (AMD EPYC).", "Together these used 2.0 vCPU-hours."]}}